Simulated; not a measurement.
{"material": "amorphous SiO₂/largely crystalline HfO₂ with an oxide layer of 50% Ga and 50% Sn, at 3.6×10¹⁴ cations/cm²", "family": "thinner and thicker dipole layers between amorphous silica and largely crystalline hafnia", "design": {"dopant": "Sn", "codopant": "Ga", "share": 50, "cations": 4}, "added_cations_1e14_per_cm2": {"Ga": 1.81, "Sn": 1.81}, "method": "Learned potentials made this structure. NEP89 quenched the two films, and PET-MAD relaxed them, and then, with every mass set to 25 u, melted the middle of the stack at 5000 K, held it at 3200 K for 4.5 ps, cooled it to 1400 K in 9 ps and then to 100 K, and relaxed it. r²SCAN at 500 eV (PAW, Γ point, dipole correction) then relaxed it for up to 12 steps, towards 0.12 eV/Å. Atoms tagged 0 stayed where the potentials put them, and those tagged 2 moved as one body. The undoped stacks' and crystalline oxides' values were calculated beforehand in the DFT code, with the same PAW files. A threshold shift is the vacuum step of a blank, which is the same stack with a layer of HfO₂, less this stack's. The blank's layer has as many cations as this one. What HSE06 adds to the blank is taken from a blank with eight. No cell was tested for whether bonds still join the silica to the hafnia.", "check_against_measurements": "At this dose the method failed its check. With La, Al and Y, mean shifts from the blank were 0.165 V off, where predicting no shift gives 0.166, though the three came out in the measured order. From the stack with no layer, which wasn't the check's zero, they were 0.05 V off. The measured values were interpolated or scaled from other doses, and the other elements and quantities are unchecked at this one. No measured shift was compared for Ga. No measured shift was compared for Sn.", "limits": "There is no silicon channel, gate metal or fixed charge, and the layer was put at the interface by hand. The potentials have no explicit long-range electrostatics. PET-MAD's energies favour large dipoles more than r²SCAN's do, so it probably exaggerates differences between layers. The slab's free faces can set its gap. The melt's height is fixed by an assumed volume for each oxide, which the added thickness mostly repeats.", "note": "This is one small glass. Its step scatters from glass to glass by 0.6 to 1.2 V, depending on the layer, so only the mean of many is a prediction. A state's shares are as the DFT code divides it among the atoms, and another division would give other shares.", "zero_of_the_shifts": "The blank only adds HfO₂ to HfO₂, which should shift nothing, yet its vacuum step lies 0.21 ± 0.05 V from that of the stack with no layer, for an unknown cause. So the zero of these shifts is unsure by about that much, and those from the blank were mostly more negative than the measured ones.", "threshold_shift_of_all_cells_V": {"mean": 0.028, "standard_error": 0.079, "cells": 119, "mean_from_the_stack_with_no_layer": 0.277}, "r2SCAN": {"vacuum_step_hafnia_less_silica_eV": -1.15, "slab_gap_eV": 3.554, "highest_filled_state_shares": {"Si": 0.0, "O": 0.95, "Hf": 0.05, "Ga": 0.0, "Sn": 0.0}, "lowest_empty_state_shares": {"Si": 0.05, "O": 0.54, "Hf": 0.1, "Ga": 0.01, "Sn": 0.31}, "threshold_shift_V": -0.206, "largest_force_left_eV_per_angstrom": 0.043, "dopants": {"Ga": {"effective_coordination_number": 3.46, "oxygen_bond_angstrom": 1.797, "share_of_its_oxygens_on_Si": 0.71, "share_of_its_oxygens_on_Hf": 0.29}, "Sn": {"effective_coordination_number": 4.49, "oxygen_bond_angstrom": 1.991, "share_of_its_oxygens_on_Si": 0.8, "share_of_its_oxygens_on_Hf": 0.5}}, "Si_O_Si_bridges": 39, "oxygens_on_one_Si": 18, "O_O_bonds": 0}, "structure_from_the_learned_potentials": {"cell_angstrom": [10.5, 10.5, 28.0], "elements": "Si Si O O O O Si Si O Si Si Si O O Si O O O O O Si Si Si O Si Si O O Si Si O Si O O O O O Si Si O O O O O O O O O O O Si O Si O O O Si O O O Si O O O O O O O O Si Si O O O O O O O O Hf Hf O Hf Hf O O Hf O O Hf Hf O O O Hf O O O O O O O Hf O O Hf Hf Hf Hf O O Hf Hf O O O Hf Hf O O O O O O Hf O O Hf Hf O O O O Hf O O Hf O O O Hf O Hf O O Ga O Sn O Ga O O Sn O O", "tags": "01010001011101111101010101100000111011110001101110110101101000011001101012222211222222211221121212121111111222211221222111212212121221111122111111111111111", "positions_angstrom": [[0.085, 1.847, 6.392], [1.034, 8.096, 9.397], [5.733, 1.923, 9.055], [1.136, 1.42, 10.762], [9.48, 2.924, 5.761], [9.494, 8.159, 6.332], [8.336, 3.964, 6.388], [4.053, 7.247, 14.07], [6.788, 7.422, 6.102], [3.186, 4.238, 11.093], [6.799, 1.378, 10.134], [7.85, 9.598, 11.498], [6.843, 3.628, 5.813], [6.061, 6.183, 11.204], [4.605, 6.801, 11.021], [4.014, 10.174, 15.099], [0.558, 6.302, 18.879], [10.362, 6.447, 15.126], [8.656, 5.58, 6.284], [7.741, 6.55, 13.317], [0.212, 9.227, 6.683], [0.519, 2.845, 11.213], [4.4, 2.756, 8.66], [10.209, 2.485, 12.576], [8.275, 7.118, 6.764], [8.834, 7.059, 9.818], [1.199, 8.917, 10.776], [4.267, 8.167, 5.321], [3.259, 9.254, 6.071], [3.869, 7.798, 8.439], [1.657, 8.867, 5.96], [5.261, 3.991, 6.074], [5.608, 2.971, 14.154], [8.483, 5.777, 10.736], [9.995, 1.767, 15.265], [4.216, 2.88, 5.449], [7.01, 9.306, 12.833], [2.788, 0.67, 15.233], [7.415, 5.76, 11.958], [3.612, 3.182, 9.964], [1.594, 2.156, 5.843], [10.28, 0.24, 6.196], [2.362, 7.375, 8.867], [4.676, 7.917, 9.845], [3.015, 2.068, 14.493], [8.092, 7.309, 8.384], [8.293, 1.698, 9.581], [4.065, 4.067, 12.423], [6.376, 1.987, 11.602], [3.715, 9.208, 7.642], [9.493, 2.615, 13.982], [8.447, 8.298, 10.754], [5.203, 6.975, 6.0], [7.292, 4.224, 12.4], [8.313, 3.641, 7.968], [9.169, 10.498, 11.826], [0.219, 4.886, 15.184], [0.012, 2.103, 7.994], [10.417, 6.94, 9.53], [4.516, 6.73, 7.44], [3.172, 1.799, 6.12], [5.078, 5.465, 5.374], [3.427, 1.845, 7.731], [1.643, 3.971, 11.471], [10.049, 3.485, 10.088], [3.462, 0.288, 5.564], [4.916, 3.97, 7.687], [2.61, 7.805, 14.406], [6.838, 10.295, 10.414], [9.313, 2.744, 8.862], [6.649, 2.873, 12.894], [0.502, 9.185, 8.302], [7.863, 2.194, 13.895], [4.4, 4.291, 20.866], [1.923, 2.535, 22.624], [4.732, 6.04, 22.678], [9.982, 2.533, 22.679], [1.923, 6.038, 22.625], [8.05, 1.114, 16.825], [9.649, 2.509, 17.392], [3.289, 9.537, 21.151], [7.172, 9.539, 22.623], [5.877, 7.786, 22.253], [0.625, 4.282, 22.254], [4.399, 0.788, 20.867], [1.872, 7.788, 20.665], [0.624, 7.784, 22.252], [5.544, 3.907, 16.72], [8.406, 2.535, 19.033], [0.628, 0.783, 22.254], [8.54, 9.536, 21.151], [3.092, 4.02, 17.023], [9.491, 4.162, 14.398], [9.652, 0.785, 20.866], [4.27, 2.455, 17.549], [7.122, 7.784, 20.666], [5.877, 2.509, 18.817], [1.923, 9.536, 22.624], [0.869, 8.658, 16.852], [7.174, 6.039, 22.625], [8.026, 3.762, 16.819], [3.91, 7.882, 17.172], [6.996, 4.359, 18.509], [2.761, 1.079, 16.873], [1.414, 10.472, 14.778], [1.946, 7.688, 18.447], [1.479, 4.666, 18.405], [3.288, 6.04, 21.151], [5.874, 0.786, 22.253], [4.731, 9.536, 22.678], [7.17, 2.536, 22.623], [5.109, 9.254, 16.465], [10.309, 10.165, 15.843], [9.982, 6.034, 22.676], [1.872, 4.287, 20.668], [4.242, 5.738, 14.863], [8.539, 2.534, 21.152], [8.539, 6.034, 21.151], [4.729, 2.54, 22.679], [8.28, 9.51, 19.002], [5.803, 9.532, 18.4], [2.09, 6.246, 16.845], [9.65, 4.282, 20.867], [3.121, 2.338, 19.11], [3.289, 2.539, 21.151], [7.122, 0.786, 20.667], [2.597, 9.59, 19.007], [5.874, 4.288, 22.254], [6.822, 2.486, 15.816], [7.119, 4.288, 20.668], [8.199, 6.045, 18.977], [1.872, 0.789, 20.666], [9.65, 7.785, 20.864], [7.218, 7.812, 18.527], [7.046, 8.299, 16.469], [5.579, 1.072, 16.676], [7.003, 0.699, 18.556], [1.617, 4.589, 14.423], [4.4, 7.788, 20.864], [9.982, 9.534, 22.678], [1.691, 0.885, 18.643], [0.647, 2.778, 18.713], [4.165, 5.806, 17.078], [5.858, 6.093, 18.169], [4.167, 7.299, 12.479], [1.33, 7.377, 15.566], [9.119, 9.096, 14.798], [7.452, 8.151, 14.388], [3.522, 5.703, 10.52], [0.288, 10.402, 11.11], [0.216, 4.216, 16.704], [5.362, 8.0, 14.715], [3.461, 3.929, 14.271], [3.187, 5.955, 18.99], [10.476, 0.584, 17.654]]}, "structure_after_r2SCAN": {"cell_angstrom": [10.5, 10.5, 28.0], "elements": "Si Si O O O O Si Si O Si Si Si O O Si O O O O O Si Si Si O Si Si O O Si Si O Si O O O O O Si Si O O O O O O O O O O O Si O Si O O O Si O O O Si O O O O O O O O Si Si O O O O O O O O Hf Hf O Hf Hf O O Hf O O Hf Hf O O O Hf O O O O O O O Hf O O Hf Hf Hf Hf O O Hf Hf O O O Hf Hf O O O O O O Hf O O Hf Hf O O O O Hf O O Hf O O O Hf O Hf O O Ga O Sn O Ga O O Sn O O", "tags": "01010001011101111101010101100000111011110001101110110101101000011001101012222211222222211221121212121111111222211221222111212212121221111122111111111111111", "positions_angstrom": [[0.085, 1.847, 6.392], [1.046, 8.107, 9.396], [5.733, 1.923, 9.055], [1.198, 1.471, 10.738], [9.48, 2.924, 5.761], [9.494, 8.159, 6.332], [8.336, 3.964, 6.388], [4.155, 7.386, 14.054], [6.788, 7.422, 6.102], [3.216, 4.29, 11.089], [6.806, 1.403, 10.142], [7.92, 9.652, 11.476], [6.843, 3.628, 5.813], [6.097, 6.201, 11.191], [4.654, 6.854, 11.017], [4.118, 10.298, 15.08], [0.69, 6.456, 18.865], [10.453, 6.575, 15.116], [8.656, 5.58, 6.284], [7.773, 6.61, 13.316], [0.212, 9.227, 6.683], [0.562, 2.889, 11.187], [4.4, 2.756, 8.66], [10.288, 2.531, 12.572], [8.275, 7.118, 6.764], [8.86, 7.091, 9.806], [1.236, 8.933, 10.767], [4.267, 8.167, 5.321], [3.259, 9.254, 6.071], [3.869, 7.798, 8.439], [1.657, 8.867, 5.96], [5.261, 3.991, 6.074], [5.708, 3.103, 14.16], [8.524, 5.824, 10.739], [10.101, 1.902, 15.267], [4.216, 2.88, 5.449], [7.131, 9.379, 12.847], [2.896, 0.799, 15.226], [7.458, 5.813, 11.955], [3.641, 3.235, 9.961], [1.594, 2.156, 5.843], [10.28, 0.24, 6.196], [2.362, 7.375, 8.867], [4.701, 7.949, 9.824], [3.139, 2.212, 14.521], [8.092, 7.309, 8.384], [8.296, 1.705, 9.577], [4.102, 4.112, 12.415], [6.428, 2.035, 11.616], [3.715, 9.208, 7.642], [9.586, 2.722, 13.974], [8.498, 8.349, 10.727], [5.203, 6.975, 6.0], [7.383, 4.274, 12.387], [8.313, 3.641, 7.968], [9.236, 10.565, 11.758], [0.319, 5.014, 15.153], [0.012, 2.103, 7.994], [10.436, 6.949, 9.512], [4.516, 6.73, 7.44], [3.172, 1.799, 6.12], [5.078, 5.465, 5.374], [3.427, 1.845, 7.731], [1.668, 4.031, 11.439], [10.054, 3.499, 10.08], [3.462, 0.288, 5.564], [4.916, 3.97, 7.687], [2.715, 7.942, 14.397], [6.853, 10.323, 10.434], [9.313, 2.744, 8.862], [6.729, 2.936, 12.893], [0.502, 9.185, 8.302], [7.958, 2.283, 13.898], [4.538, 4.452, 20.85], [2.061, 2.697, 22.608], [4.87, 6.202, 22.661], [10.12, 2.695, 22.662], [2.061, 6.2, 22.608], [8.168, 1.269, 16.834], [9.78, 2.661, 17.39], [3.427, 9.699, 21.134], [7.31, 9.701, 22.606], [6.015, 7.948, 22.236], [0.764, 4.444, 22.237], [4.538, 0.95, 20.851], [2.01, 7.95, 20.649], [0.763, 7.946, 22.236], [5.658, 4.067, 16.702], [8.538, 2.713, 19.025], [0.766, 0.945, 22.237], [8.678, 9.698, 21.134], [3.209, 4.175, 17.014], [9.599, 4.274, 14.365], [9.79, 0.946, 20.85], [4.383, 2.6, 17.515], [7.26, 7.946, 20.649], [6.009, 2.66, 18.776], [2.061, 9.697, 22.608], [0.982, 8.8, 16.83], [7.312, 6.201, 22.609], [8.151, 3.907, 16.8], [4.036, 8.032, 17.158], [7.131, 4.509, 18.493], [2.88, 1.208, 16.864], [1.516, 10.621, 14.761], [2.077, 7.85, 18.424], [1.606, 4.822, 18.389], [3.427, 6.201, 21.135], [6.013, 0.948, 22.237], [4.869, 9.698, 22.661], [7.308, 2.697, 22.606], [5.235, 9.39, 16.436], [10.42, 10.308, 15.838], [10.121, 6.196, 22.659], [2.01, 4.448, 20.651], [4.348, 5.876, 14.84], [8.677, 2.695, 21.136], [8.678, 6.196, 21.134], [4.867, 2.702, 22.663], [8.407, 9.664, 18.984], [5.94, 9.661, 18.372], [2.216, 6.401, 16.827], [9.788, 4.444, 20.851], [3.264, 2.483, 19.091], [3.427, 2.701, 21.134], [7.26, 0.948, 20.65], [2.728, 9.748, 18.989], [6.012, 4.45, 22.238], [6.934, 2.635, 15.82], [7.258, 4.45, 20.652], [8.333, 6.189, 18.96], [2.01, 0.951, 20.65], [9.788, 7.947, 20.847], [7.356, 7.95, 18.509], [7.171, 8.412, 16.447], [5.692, 1.198, 16.656], [7.119, 0.834, 18.546], [1.716, 4.728, 14.388], [4.539, 7.95, 20.848], [10.12, 9.696, 22.661], [1.815, 1.042, 18.634], [0.782, 2.926, 18.701], [4.297, 5.961, 17.063], [5.991, 6.249, 18.154], [4.269, 7.421, 12.465], [1.427, 7.506, 15.546], [9.228, 9.224, 14.799], [7.586, 8.231, 14.385], [3.544, 5.77, 10.555], [0.374, 10.443, 11.089], [0.338, 4.359, 16.677], [5.474, 8.124, 14.707], [3.559, 4.07, 14.276], [3.322, 6.112, 18.966], [10.606, 0.738, 17.637]]}, "run_times": ["melt and quench of 2 cells with the learned potential PET-MAD, 64 runs (155 atoms): 1,915 to 4,981 s each on 4 vCPUs (AMD EPYC, Intel Xeon).", "r²SCAN relaxation, 128 runs (155 atoms): 108 to 999 s each on 16 vCPUs (AMD EPYC, Intel Xeon).", "HSE06 single point, 4 runs (155 atoms): 549 to 798 s each on 16 vCPUs (AMD EPYC, Intel Xeon)."]}